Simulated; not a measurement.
{"formula": "Sc4SnTe4", "space_group": "C2/m", "property": "Bader charges", "method": {"name": "r²SCAN+rVV10, with Bader's analysis of the density", "program": "our DFT code", "known_error": "In our tests on over 100 crystals, our DFT code's and VASP's mean charges of an element differed by 0.01 e in the median, and by about 0.3 e at most, in perchlorates, where our DFT code's match a calculation with all the electrons."}, "notes": ["Sites are numbered by element in the order of the structure's list, and are given only where an element's atoms differ by 0.05 e or more.", "A Bader charge is not an oxidation state: in a salt it's usually smaller, and in an alloy it also counts how the atoms share the space.", "Our own script averages the atoms' charges, and gives any maximum of the density on a bond between two like atoms of a non-metal or metalloid to those atoms.", "Electrons between the atoms, as in an electride, count as an atom's unless the density has a maximum there.", "The values leave out spin–orbit coupling."], "structure": {"cell": {"a": 13.819, "b": 4.119, "c": 10.163, "beta": 120.09}, "sites": [["Sc", "4i", 0.1973, 0, 0.3013], ["Sc", "4i", 0.4034, 0, 0.0989], ["Sn", "2a", 0, 0, 0], ["Te", "4i", 0.1978, 0, 0.7984], ["Te", "4i", 0.3989, 0, 0.5986]], "relaxed_in": "r²SCAN+rVV10", "starting_structure": "a calculated one from the Alexandria database"}, "values": {"mean_charges_e": {"Sc": 1.62, "Sn": -1.7, "Te": -1.19}, "charges_of_unlike_sites_e": {"Te1": -1.24, "Te2": -1.14}, "mean_basin_volumes_Å3": {"Sc": 12.1, "Sn": 38.0, "Te": 40.9}}, "ground_state": {"method": "r²SCAN+rVV10", "program": "our DFT code", "energy_above_hull_meV_per_atom": 24, "magnetic_order": "none"}, "run_times": {"this_property": ["Our DFT code, r²SCAN+rVV10 single point with Bader charges (9 atoms, 400 k-points): 22 s on 16 vCPUs (AMD EPYC)."]}}